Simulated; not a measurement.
{"series": "Bi adatoms at steps of Pt", "what_changes": "the step", "about": "These values are gathered from the members' own records, and the series may have further members that aren't given here. A pair of members is compared in the methods that have both. The methods disagree on it if two put it in opposite orders, each by more than any stated margin, and it's otherwise too close to tell if one is within that margin. Signs are counted likewise. A percentage is null where the mean size is within the margin. Agreement between methods doesn't show that they're right.", "quantities": [{"quantity": "barrier for hopping along the step's foot, in eV", "methods_and_checks": ["Plane-wave PAW in the DFT code. Sites and paths were searched on a learned potential that was corrected to each member's first method, and were converged in every semilocal one, while any hybrid's values are single points. The steps lie only four to six rows apart, and wider terraces weren't tried. That, the slab's thinness and its k-mesh can each move a small value by a large part of itself. A barrier for hopping is the highest saddle on the lowest route that was found from the adatom's lowest site to a copy of it, less that site's energy. Against 5 measured barriers along steps, r²SCAN+rVV10's median error is 35% (0.27 eV), and against 10 measured Ehrlich–Schwoebel barriers it is 0.15 eV (120% of their mean size), with 0.68 eV the worst. PBEsol's are 39% and 136%, and RPBE's 30% and 98%. Always guessing the median measured value would err by 18% and 0.05 eV (44%), so both miss our marks. It was noticed afterwards that one measured descent probably counts from a trap at the step's brink. Counted so, r²SCAN+rVV10's median error falls to 0.10 eV (85%), which still misses. Real steps have kinks, at which descent can be easier."], "members": [{"member": "a B step (with a triangular microfacet) of Pt(111)", "note": "Its own record lists a doubt.", "PBEsol": 0.595, "r²SCAN+rVV10": 0.593, "RPBE": 0.493}, {"member": "a close-packed step of Pt(100)", "note": "Its own record lists a doubt.", "r²SCAN+rVV10": 0.522, "PBEsol": 0.509, "RPBE": 0.467}, {"member": "an A step (with a square microfacet) of Pt(111)", "note": "Its own record lists a doubt.", "PBEsol": 0.54, "r²SCAN+rVV10": 0.528, "RPBE": 0.489}], "agreement": {"margin": 0.02, "all methods": {"on_each_member's_sign": {"agree": 3, "disagree": 0}, "on_each_pair's_order": {"agree": 1, "disagree": 0, "too_close_to_tell": 2}}, "r²SCAN+rVV10 against PBEsol": {"on_each_member's_sign": {"agree": 3, "disagree": 0}, "on_each_pair's_order": {"agree": 2, "disagree": 0, "too_close_to_tell": 1}, "mean_difference": -0.000333, "mean_absolute_difference_as_percent_of_the_mean_size": 1.6, "mean_absolute_difference_in_changes_between_members_as_percent_of_their_mean_size": 29.1}, "RPBE against PBEsol": {"on_each_member's_sign": {"agree": 3, "disagree": 0}, "on_each_pair's_order": {"agree": 2, "disagree": 0, "too_close_to_tell": 1}, "mean_difference": -0.065, "mean_absolute_difference_as_percent_of_the_mean_size": 11.9, "mean_absolute_difference_in_changes_between_members_as_percent_of_their_mean_size": 69.8}}}, {"quantity": "Ehrlich–Schwoebel barrier, by a hop, in eV", "methods_and_checks": ["Plane-wave PAW in the DFT code. Sites and paths were searched on a learned potential that was corrected to each member's first method, and were converged in every semilocal one, while any hybrid's values are single points. The steps lie only four to six rows apart, and wider terraces weren't tried. That, the slab's thinness and its k-mesh can each move a small value by a large part of itself. An Ehrlich–Schwoebel barrier is the descent's saddle less that of the terrace's hop. Against 5 measured barriers along steps, r²SCAN+rVV10's median error is 35% (0.27 eV), and against 10 measured Ehrlich–Schwoebel barriers it is 0.15 eV (120% of their mean size), with 0.68 eV the worst. PBEsol's are 39% and 136%, and RPBE's 30% and 98%. Always guessing the median measured value would err by 18% and 0.05 eV (44%), so both miss our marks. It was noticed afterwards that one measured descent probably counts from a trap at the step's brink. Counted so, r²SCAN+rVV10's median error falls to 0.10 eV (85%), which still misses. Real steps have kinks, at which descent can be easier."], "members": [{"member": "a B step (with a triangular microfacet) of Pt(111)", "note": "Its own record lists a doubt.", "PBEsol": 0.377, "r²SCAN+rVV10": 0.401, "RPBE": 0.348}, {"member": "a close-packed step of Pt(100)", "note": "Its own record lists a doubt.", "r²SCAN+rVV10": 0.24, "PBEsol": 0.22, "RPBE": 0.151}, {"member": "an A step (with a square microfacet) of Pt(111)", "note": "Its own record lists a doubt.", "PBEsol": 0.206, "r²SCAN+rVV10": 0.239, "RPBE": 0.159}], "agreement": {"margin": 0.02, "all methods": {"on_each_member's_sign": {"agree": 3, "disagree": 0}, "on_each_pair's_order": {"agree": 2, "disagree": 0, "too_close_to_tell": 1}}, "r²SCAN+rVV10 against PBEsol": {"on_each_member's_sign": {"agree": 3, "disagree": 0}, "on_each_pair's_order": {"agree": 2, "disagree": 0, "too_close_to_tell": 1}, "mean_difference": 0.0257, "mean_absolute_difference_as_percent_of_the_mean_size": 9.6, "mean_absolute_difference_in_changes_between_members_as_percent_of_their_mean_size": 7.6}, "RPBE against PBEsol": {"on_each_member's_sign": {"agree": 3, "disagree": 0}, "on_each_pair's_order": {"agree": 2, "disagree": 0, "too_close_to_tell": 1}, "mean_difference": -0.0483, "mean_absolute_difference_as_percent_of_the_mean_size": 18.1, "mean_absolute_difference_in_changes_between_members_as_percent_of_their_mean_size": 23.4}}}, {"quantity": "Ehrlich–Schwoebel barrier, by exchange, in eV", "methods_and_checks": ["Plane-wave PAW in the DFT code. Sites and paths were searched on a learned potential that was corrected to each member's first method, and were converged in every semilocal one, while any hybrid's values are single points. The steps lie only four to six rows apart, and wider terraces weren't tried. That, the slab's thinness and its k-mesh can each move a small value by a large part of itself. An Ehrlich–Schwoebel barrier is the descent's saddle less that of the terrace's hop. Against 5 measured barriers along steps, r²SCAN+rVV10's median error is 35% (0.27 eV), and against 10 measured Ehrlich–Schwoebel barriers it is 0.15 eV (120% of their mean size), with 0.68 eV the worst. PBEsol's are 39% and 136%, and RPBE's 30% and 98%. Always guessing the median measured value would err by 18% and 0.05 eV (44%), so both miss our marks. It was noticed afterwards that one measured descent probably counts from a trap at the step's brink. Counted so, r²SCAN+rVV10's median error falls to 0.10 eV (85%), which still misses. Real steps have kinks, at which descent can be easier."], "members": [{"member": "a B step (with a triangular microfacet) of Pt(111)", "note": "Its own record lists a doubt.", "PBEsol": 0.553, "r²SCAN+rVV10": 0.487, "RPBE": 0.49}, {"member": "a close-packed step of Pt(100)", "note": "Its own record lists a doubt.", "r²SCAN+rVV10": 0.452, "PBEsol": 0.513, "RPBE": 0.388}, {"member": "an A step (with a square microfacet) of Pt(111)", "note": "Its own record lists a doubt.", "PBEsol": 0.308, "r²SCAN+rVV10": 0.285, "RPBE": 0.192}], "agreement": {"margin": 0.02, "all methods": {"on_each_member's_sign": {"agree": 3, "disagree": 0}, "on_each_pair's_order": {"agree": 3, "disagree": 0}}, "r²SCAN+rVV10 against PBEsol": {"on_each_member's_sign": {"agree": 3, "disagree": 0}, "on_each_pair's_order": {"agree": 3, "disagree": 0}, "mean_difference": -0.05, "mean_absolute_difference_as_percent_of_the_mean_size": 10.9, "mean_absolute_difference_in_changes_between_members_as_percent_of_their_mean_size": 17.6}, "RPBE against PBEsol": {"on_each_member's_sign": {"agree": 3, "disagree": 0}, "on_each_pair's_order": {"agree": 3, "disagree": 0}, "mean_difference": -0.101, "mean_absolute_difference_as_percent_of_the_mean_size": 22.1, "mean_absolute_difference_in_changes_between_members_as_percent_of_their_mean_size": 25.3}}}, {"quantity": "energy at the step's foot, from the terrace, in eV", "methods_and_checks": ["Plane-wave PAW in the DFT code. Sites and paths were searched on a learned potential that was corrected to each member's first method, and were converged in every semilocal one, while any hybrid's values are single points. The steps lie only four to six rows apart, and wider terraces weren't tried. That, the slab's thinness and its k-mesh can each move a small value by a large part of itself. It is negative where the step's foot binds the adatom more strongly than the terrace does. It wasn't checked against measurements."], "members": [{"member": "a B step (with a triangular microfacet) of Pt(111)", "note": "Its own record lists a doubt.", "PBEsol": -0.529, "r²SCAN+rVV10": -0.505, "RPBE": -0.324}, {"member": "a close-packed step of Pt(100)", "note": "Its own record lists a doubt.", "r²SCAN+rVV10": 0.032, "PBEsol": 0.021, "RPBE": 0.093}, {"member": "an A step (with a square microfacet) of Pt(111)", "note": "Its own record lists a doubt.", "PBEsol": -0.791, "r²SCAN+rVV10": -0.761, "RPBE": -0.606}], "agreement": {"margin": 0.02, "all methods": {"on_each_member's_sign": {"agree": 3, "disagree": 0}, "on_each_pair's_order": {"agree": 3, "disagree": 0}}, "r²SCAN+rVV10 against PBEsol": {"on_each_member's_sign": {"agree": 3, "disagree": 0}, "on_each_pair's_order": {"agree": 3, "disagree": 0}, "mean_difference": 0.0217, "mean_absolute_difference_as_percent_of_the_mean_size": 4.8, "mean_absolute_difference_in_changes_between_members_as_percent_of_their_mean_size": 2.3}, "RPBE against PBEsol": {"on_each_member's_sign": {"agree": 3, "disagree": 0}, "on_each_pair's_order": {"agree": 3, "disagree": 0}, "mean_difference": 0.154, "mean_absolute_difference_as_percent_of_the_mean_size": 34.5, "mean_absolute_difference_in_changes_between_members_as_percent_of_their_mean_size": 16.4}}}, {"quantity": "adsorption energy at the step's foot, in eV", "methods_and_checks": ["Plane-wave PAW in the DFT code. Sites and paths were searched on a learned potential that was corrected to each member's first method, and were converged in every semilocal one, while any hybrid's values are single points. The steps lie only four to six rows apart, and wider terraces weren't tried. That, the slab's thinness and its k-mesh can each move a small value by a large part of itself. An adsorption energy is from the clean slab and the free atom, and is negative where the atom binds. Against 26 measured adsorption energies of metal atoms, nearly all on metals, r²SCAN+rVV10's median error is 26% (0.53 eV; always guessing the measured median gives 15%), and it binds too strongly in 21. That misses our mark of 10%."], "members": [{"member": "a B step (with a triangular microfacet) of Pt(111)", "note": "Its own record lists a doubt.", "PBEsol": -5.28, "r²SCAN+rVV10": -5.015, "RPBE": -4.088}, {"member": "a close-packed step of Pt(100)", "note": "Its own record lists a doubt.", "r²SCAN+rVV10": -5.288, "PBEsol": -5.531, "RPBE": -4.36}, {"member": "an A step (with a square microfacet) of Pt(111)", "note": "Its own record lists a doubt.", "PBEsol": -5.493, "r²SCAN+rVV10": -5.207, "RPBE": -4.325}], "agreement": {"margin": 0.02, "all methods": {"on_each_member's_sign": {"agree": 3, "disagree": 0}, "on_each_pair's_order": {"agree": 3, "disagree": 0}}, "r²SCAN+rVV10 against PBEsol": {"on_each_member's_sign": {"agree": 3, "disagree": 0}, "on_each_pair's_order": {"agree": 3, "disagree": 0}, "mean_difference": 0.265, "mean_absolute_difference_as_percent_of_the_mean_size": 4.9, "mean_absolute_difference_in_changes_between_members_as_percent_of_their_mean_size": 17.1}, "RPBE against PBEsol": {"on_each_member's_sign": {"agree": 3, "disagree": 0}, "on_each_pair's_order": {"agree": 3, "disagree": 0}, "mean_difference": 1.18, "mean_absolute_difference_as_percent_of_the_mean_size": 21.7, "mean_absolute_difference_in_changes_between_members_as_percent_of_their_mean_size": 9.6}}}]}